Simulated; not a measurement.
{"formula": "Sr2Ag2Sn3", "space_group": "Cmcm", "property": "orbital make-up of the electronic states", "method": {"name": "r²SCAN, with Löwdin's projections of the states", "program": "our DFT code", "known_error": "In our tests on 61 crystals, our DFT code and VASP agreed within 0.05 eV on a centre and 1 point on a share nine times in ten, but another choice of orbitals often changes a share by 10 to 60% of itself, and typically moves a centre by 0.1 eV, or by 0.3 for an early metal's d and 0.7 for a metal's p."}, "notes": ["Our DFT code projects the states on free atoms' orbitals, made orthogonal by Löwdin's method, and our own script averages over energy, so counts and shares are approximate.", "A shell's centre is the mean energy of the middle 80% of its filled states, over all its element's atoms, and its marks are the means around their 10% and 90% points. Its count includes its share of the bonds, so a formally empty shell has one too.", "Energies are from the Fermi level, and states are counted down to −12 eV, or −17 for Sn 5s and Sn 5p. A shell may have gaps between its marks, so its centre is a mean and needn't be a level. Weight in a distant band can pull a mark far out, and the centre too.", "Densities of states are of both spins, and are converged to about 5%, except beside narrow peaks and in dips. Those at the Fermi level are averaged over about 0.1 eV, so beside a steep edge they take in its tail.", "The rest of the states lies in shells that aren't named, such as most elements' outer s, or in no orbital, as between the atoms. Most metals' empty p shells aren't projected on, so their neighbours' counts and shares take in part of that weight.", "The empty d shell of Sr is projected on for the shares, and not for the counts.", "The d shell of Sr is wide enough to take in part of the neighbours' states, so its weight at the Fermi level can be too high.", "These states are calculated without spin–orbit coupling, which would split Sn 5p."], "values": {"filled_shells": {"Ag 4d": {"electrons_per_atom": 9.8, "centre_eV": -4.76, "lower_mark_eV": -5.4, "upper_mark_eV": -4.0}, "Sn 5s": {"electrons_per_atom": 1.6, "centre_eV": -7.25, "lower_mark_eV": -9.2, "upper_mark_eV": -2.8}, "Sn 5p": {"electrons_per_atom": 3.4, "centre_eV": -2.08, "lower_mark_eV": -5.4, "upper_mark_eV": -0.5}}, "states_at_the_fermi_level_per_eV_per_atom": 0.36, "mean_states_per_eV_per_atom_in_ranges_from_the_fermi_level": {"−1.5 to 0 eV": 0.53, "−0.3 to 0 eV": 0.38, "0 to 0.3 eV": 0.34, "0 to 1.5 eV": 0.25}, "shares_at_the_fermi_level_percent": {"Sn 5p": 56, "Sr 4d": 30, "Ag 4d": 6, "Sn 5s": 3, "the rest": 6}, "states_at_the_fermi_level_per_eV_per_atom_of_its_element": {"Sr 4d": 0.38, "Ag 4d": 0.07, "Sn 5s": 0.022, "Sn 5p": 0.48}}, "structure": {"cell": {"a": 4.856, "b": 20.894, "c": 7.629}, "sites": [["Sr", "4c", 0, 0.0558, 0.25], ["Sr", "4c", 0, 0.8388, 0.25], ["Ag", "8f", 0, 0.3094, 0.5608], ["Sn", "4c", 0, 0.2244, 0.25], ["Sn", "8f", 0, 0.4366, 0.0655]], "relaxed_in": "r²SCAN", "starting_structure": "a calculated one from the Alexandria database"}, "ground_state": {"method": "r²SCAN", "program": "our DFT code", "energy_above_hull_meV_per_atom": 9, "magnetic_order": "none"}, "notes_on_the_results": {"notes": ["Within 1.5 eV of the Fermi level the density of states, per eV and atom and averaged over about 0.1 eV, is highest (0.73) at −0.75 eV. Within 1.5 eV of the Fermi level it is lowest (0.16) at +0.60 eV."]}, "run_times": {"this_property": ["Our DFT code, r²SCAN single point with density of states, 2 runs (14 atoms, 320 k-points, 1,764-point k-mesh for the density of states): 87 to 88 s each on 16 vCPUs (AMD EPYC).", "Of these, the runs added for the analysis of the shells (methods run: r²SCAN) used 23 vCPU-minutes.", "Of these, the runs added for the analysis of the Fermi level (methods run: r²SCAN) used 23 vCPU-minutes.", "A calculation may also rest on runs that weren't added for it."]}}